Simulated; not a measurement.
{"formula": "BaAg2GeSe2S2", "space_group": "C2", "property": "dielectric response", "method": {"name": "r²SCAN perturbation theory for the field, and r²SCAN+rVV10 finite displacements for the vibrations, at 0 K", "program": "dft", "known_error": "In our tests against measurements, in r²SCAN, electronic permittivities over 5, in transition metals' compounds, were typically 16% too high (12 crystals), and static ones under 20 in those compounds were 13% off (10, mostly measured at room temperature)."}, "notes": ["In our tests on crystals that have gaps under 1.5 eV and no Pb or Bi, the electronic permittivity was up to 40% off.", "The indices and the reflectance, at normal incidence, hold well below the gap and above the vibrations, and the polarisability is by Clausius and Mossotti's relation. A single permittivity is a mean over directions, and the single index and the reflectance follow from the mean electronic permittivity. The principal indices are listed lowest first, and the birefringence is their spread.", "Tensors have x along a and y in the plane of a and b, and a Born tensor is that of the atom at its site's listed position, with a row for each direction of the field.", "The listed frequencies are harmonic, at Γ and transverse, with each degenerate set given once. Stability away from Γ wasn't calculated.", "The static permittivity is for a cell that keeps its shape, so it leaves out any part from a piezoelectric strain.", "The remaining notes are on the crystal's structure and ground state.", "r²SCAN+rVV10 puts Cu's and Ag's filled d levels too high, so such a compound's gap is typically 0.6 to 1.1 eV too narrow, and can close."], "caution": "Some of these results are doubtful; see the notes after them.", "structure": {"cell": {"a": 10.664, "b": 6.895, "c": 7.103, "beta": 130.57}, "sites": [["Ag", "4c", 0.1914, 0, 0.6772], ["Ba", "2a", 0, 0.9782, 0], ["Ge", "2b", 0, 0.5046, 0.5], ["Se", "4c", 0.1553, 0.3035, 0.8532], ["S", "4c", 0.1634, 0.6864, 0.4805]], "relaxed_in": "r²SCAN+rVV10", "starting_structure": "a calculated one from the Open Quantum Materials Database"}, "values": {"static_permittivity": 11.7, "electronic_permittivity": 6.55, "ionic_permittivity": 5.19, "refractive_index": 2.56, "principal_refractive_indices": [2.429, 2.586, 2.66], "birefringence": 0.231, "reflectance_below_the_gap": 0.192, "electronic_polarisability_Å3_per_formula_unit": 30.7, "static_permittivity_tensor": [[10.8, 0, -1.7], [0, 11.1, 0], [-1.7, 0, 13.4]], "electronic_permittivity_tensor": [[6.1, 0, -0.34], [0, 7.07, 0], [-0.34, 0, 6.49]], "born_charges_e": [{"site": "Ag", "mean": 1.07, "tensor": [[0.93, 0.08, -0.32], [-0.03, 1.27, -0.13], [-0.34, -0.18, 1.0]]}, {"site": "Ba", "mean": 2.8, "tensor": [[3.02, 0, -0.02], [0, 2.45, 0], [0.03, 0, 2.94]]}, {"site": "Ge", "mean": 2.78, "tensor": [[2.71, 0, 0.29], [0, 2.98, 0], [0.22, 0, 2.66]]}, {"site": "Se", "mean": -1.85, "tensor": [[-1.52, -0.27, 0.01], [-0.31, -1.91, 0.38], [0.1, 0.18, -2.1]]}, {"site": "S", "mean": -2.01, "tensor": [[-2.27, -0.33, 0.18], [-0.51, -2.07, 0.32], [0.12, 0.2, -1.7]]}], "infrared_active_frequencies_cm-1": [41, 45, 47, 52, 57, 72, 91, 110, 119, 134, 135, 156, 160, 167, 183, 245, 250, 250, 278, 370, 381], "permittivity_that_each_adds": [0.04, 0.09, 0.01, 0.27, 0.33, 1.54, 0.18, 0.56, 0.37, 0.01, 0.22, 0.15, 0.01, 0.01, 0.46, 0.18, 0.07, 0.19, 0.17, 0.16, 0.18], "other_optical_frequencies_cm-1": [], "highest_polar_longitudinal_frequency_cm-1": 399}, "ground_state": {"method": "r²SCAN+rVV10", "program": "dft", "energy_above_hull_meV_per_atom": 4, "magnetic_order": "none"}, "notes_on_the_results": {"notes": ["The least direct gap is only 0.75 eV in r²SCAN+rVV10, whose gaps are usually too narrow, so the electronic permittivity and the figures that grow with it may be too large. In our tests r²SCAN's ε∞ was 7% above measurement in GaAs, but 29% in Cu₂O, whose band edge has d states.", "Of the 5.19 that the ions add to the mean permittivity, 1.54 comes from the vibration at 72 cm⁻¹ (kinetic energy 44% Ag, 24% Ba and 22% Se), 0.56 from that at 110 cm⁻¹ (39% Ba, 32% Ge and 21% S) and 0.46 from that at 183 cm⁻¹ (57% S, 23% Se and 15% Ge). The lowest vibration that adds 0.1 or more is at 52 cm⁻¹ (60% Ag and 19% Ba), and adds 0.27. The polar vibrations' mean frequency, weighted by what each adds and taken over inverse squares, is 87 cm⁻¹.", "The lowest optical vibration's kinetic energy is 42% Ba, 34% Ag and 18% Se, and the highest one's 69% S and 30% Ge."]}, "run_times": {"this_property": ["r²SCAN+rVV10 finite-difference Γ-point phonons with their ground state (8 atoms, 192 k-points): 2.3 min on 16 vCPUs (AMD EPYC).", "r²SCAN DFPT permittivity and Born charges with their ground state (8 atoms, 192 k-points, further k-points of its own for the field's response): 54 s on 16 vCPUs (AMD EPYC).", "Together these used 51 vCPU-minutes."]}}